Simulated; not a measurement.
{"formula": "Bi2Se3", "space_group": "P-3m1", "property": "lattice thermal conductivity", "of": {"temperature_K": 300}, "method": {"name": "the phonons' Boltzmann equation with three-phonon, four-phonon and isotope scattering, and wave-like tunnelling between branches, on forces from r²SCAN+rVV10", "program": "The DFT code, phono3py 4.13 and FourPhonon 1.3, with our own scripts for the force constants", "known_error": "In our test of r²SCAN+rVV10 near 300 K on 14 crystals of layers or chains, and none of molecules, it was typically a factor of 1.4 from the measured value, and mostly too high."}, "notes": ["The conductivity is a mean over directions, for the perfect lattice as it is at 0 K, whether or not that survives to this temperature.", "The force constants were fitted to the forces in 114 randomly displaced supercells, with Born charges found by perturbation theory with r²SCAN.", "Across weak bonds the value is the least sure: in three layered crystals, other random supercells moved it by 11 to 24%, and the ratio of the best direction to the worst by up to 37%.", "The strongest bonds set the cubic forces' share, which says little of a loosely held atom.", "The carriers' medians are weighted by the heat that each mode carries, and that of the free path needn't be the product of the other two. These medians follow whichever modes still carry the heat, so more scattering can raise them.", "The carriers' speed along a direction is only its part that way, and the figures that name no direction are of the mean.", "Branches are counted from the lowest at each wavevector.", "The phonons' mesh has 2,527 wavevectors, and a listed mode's share of the heat is that of all its equivalent wavevectors together. The modes nearest Γ also stand for the longer waves that the mesh misses, so their shares, and those of the lowest frequencies, depend on the mesh.", "Tunnelling between branches is in the conductivity, and is left out of the shares of the heat and of the medians.", "The grains' walls are taken to scatter every phonon. The values by axis within one grain have the bulk crystal's tunnelling.", "An element's sites are numbered in the order in which the structure lists them.", "Wavevectors q are in the reciprocal axes of the conventional cell.", "The vibrations are calculated without spin–orbit coupling, which can shift them with such heavy atoms.", "The remaining notes are on the crystal's structure and ground state.", "The ground state's two gaps alone don't show whether spin–orbit coupling has inverted the bands.", "Without spin–orbit coupling, the gap in r²SCAN+rVV10 of a compound of Pb, Bi or Po can be far wider than the real one, as it is in PbTe and Bi₂Te₃.", "With spin–orbit coupling a gap in r²SCAN+rVV10 is usually too narrow, unless the bands are inverted, so it needn't be nearer the real one than the gap without."], "structure": {"cell": {"a": 4.137, "c": 9.974}, "sites": [["Bi", "2d", "1/3", "2/3", 0.1941], ["Se", "1a", 0, 0, 0], ["Se", "2d", "1/3", "2/3", 0.65]], "relaxed_in": "r²SCAN+rVV10", "starting_structure": "a calculated one from the Alexandria database"}, "values": {"conductivity_W_per_m_K": 2.2, "conductivity_by_axis_W_per_m_K": {"a": 2.9, "b": 2.9, "c": 0.74}, "isotopically_pure_conductivity_W_per_m_K": 2.2, "conductivity_in_100_nm_grains_W_per_m_K": 1.5, "conductivity_by_axis_within_one_100_nm_grain_W_per_m_K": {"a": 2.0, "b": 2.0, "c": 0.37}, "frequency_below_which_heat_is_carried_in_100_nm_grains_cm-1": {"50%": 33, "90%": 111}, "percent_of_heat_by_the_lowest_three_branches_in_100_nm_grains": 69, "lattice_thermal_diffusivity_mm2_per_s": 1.6, "isochoric_heat_capacity_MJ_per_m3_K": 1.37, "heat_carriers": {"median_free_path_nm": 46, "median_speed_km_per_s": 1.5, "median_lifetime_ps": 27, "percent_of_heat_capacity_that_carries_half_the_heat": 1.0}, "heat_carriers_along_the_best_direction": {"median_speed_km_per_s": 1.2, "median_lifetime_ps": 22, "percent_of_heat_capacity_that_carries_half_the_heat": 0.88}, "heat_carriers_along_the_worst_direction": {"median_speed_km_per_s": 1.1, "median_lifetime_ps": 94, "percent_of_heat_capacity_that_carries_half_the_heat": 0.07}, "frequency_below_which_heat_is_carried_cm-1": {"50%": 27, "90%": 96}, "percent_of_heat_by_frequency_cm-1": {"0 to 20": 40, "20 to 40": 33, "40 to 60": 10, "60 to 80": 5, "80 to 100": 4, "100 to 120": 4, "120 to 140": 1, "over 140": 4}, "percent_of_heat_by_branch": {"1": 27, "2": 25, "3": 28, "4": 4, "5": 3, "6": 2, "7 to 15": 12}, "modes_that_carry_the_most_heat": [{"branch": 3, "at": "q = (1/19, 0, 0)", "equivalent_wavevectors": 6, "frequency_cm-1": 16, "speed_km_per_s": 3.1, "lifetime_ps": 90, "percent_of_heat": 5.3}, {"branch": 3, "at": "q = (1/19, 0, 1/7)", "equivalent_wavevectors": 6, "frequency_cm-1": 18, "speed_km_per_s": 2.9, "lifetime_ps": 77, "percent_of_heat": 3.3}, {"branch": 2, "at": "q = (1/19, 0, 0)", "equivalent_wavevectors": 6, "frequency_cm-1": 8, "speed_km_per_s": 1.7, "lifetime_ps": 170, "percent_of_heat": 2.8}, {"branch": 3, "at": "q = (0, 1/19, 1/7)", "equivalent_wavevectors": 6, "frequency_cm-1": 18, "speed_km_per_s": 2.8, "lifetime_ps": 60, "percent_of_heat": 2.5}, {"branch": 2, "at": "q = (0, 1/19, 1/7)", "equivalent_wavevectors": 6, "frequency_cm-1": 10, "speed_km_per_s": 1.5, "lifetime_ps": 140, "percent_of_heat": 1.8}, {"branch": 3, "at": "q = (1/19, 1/19, 1/7)", "equivalent_wavevectors": 12, "frequency_cm-1": 28, "speed_km_per_s": 2.6, "lifetime_ps": 29, "percent_of_heat": 1.7}, {"branch": 3, "at": "q = (0, 0, 1/7)", "equivalent_wavevectors": 2, "frequency_cm-1": 11, "speed_km_per_s": 2.1, "lifetime_ps": 160, "percent_of_heat": 1.6}, {"branch": 1, "at": "q = (0, 1/19, 1/7)", "equivalent_wavevectors": 6, "frequency_cm-1": 10, "speed_km_per_s": 1.4, "lifetime_ps": 150, "percent_of_heat": 1.5}], "heat_capacity_weighted_anharmonic_linewidth_percent_of_frequency": 3.7, "cubic_forces_at_classical_thermal_displacements_percent_of_harmonic": 21, "four_phonon_percent_of_heat_carrying_phonons_scattering": 7, "tunnelling_percent_of_conductivity": 6}, "measured": ["Measured on Bi2Se3 (R-3m): thermal conductivity 0.024 W/(cm K) (298 K, lattice part).", "Measured on Bi2Se3 (R-3m): thermal conductivity 2.39 W/(m K) (in the basal plane, 300 K, less the electrons' part, lattice part).", "Measured on Bi2Se3 (R-3m): thermal conductivity 2.4 W/(m K) (298 K).", "Measured on Bi2Se3 (tetradymite, R-3m): thermal conductivity 2.4 W/(m K) (300 K).", "Measured on Bi2Se3 (R-3m): thermal conductivity 1.63 W/(m K) (roughly, in the basal plane, the lattice's part, at room temperature, on a bulk sample)."], "ground_state": {"method": "r²SCAN+rVV10", "program": "dft", "energy_above_hull_meV_per_atom": 0, "magnetic_order": "none"}, "notes_on_the_results": {"notes": ["The conductivity would be 7% higher without four-phonon scattering, and 3% lower in the relaxation-time approximation.", "Our own correction for the longest sound waves, which phono3py's mesh samples poorly, gives 10% of the conductivity.", "Tunnelling isn't calculated again for the mean values without four-phonon scattering, with one isotope of each element and in grains, but is held at 0.14 W/(m K).", "By the fitted force constants, the lowest optical mode at Γ is 41 cm⁻¹, moving the atoms mostly perpendicular to c, with 83% of its kinetic energy on Bi and 17% on Se (17% on Se2); and the lowest mode of the waves that double the cell, at A, is 13 cm⁻¹, moving the atoms mostly perpendicular to c, with 65% of its kinetic energy on Bi and 35% on Se (23% on Se2 and 12% on Se1). Under 40 cm⁻¹ the fit can be off by tens of cm⁻¹, and can hide a weak instability.", "A separate calculation of its harmonic spectrum, by frozen waves, found no imaginary mode at its own wavevectors.", "The remaining notes are on the crystal's structure and ground state.", "The crystal's relaxation began in space group C2/m with 5 atoms in the primitive cell, and ended within 0.03 Å of the higher symmetry of space group P-3m1."]}, "run_times": {"this_property": ["Drawing of randomly displaced supercells: 1 s on 4 vCPUs (AMD EPYC).", "r²SCAN+rVV10 single point, 66 runs: from 9 s (30 atoms, 8 k-points) to 32 s (30 atoms, 36 k-points) on 16 vCPUs (AMD EPYC), summing to 16 min.", "r²SCAN+rVV10 single point, 52 runs: from 15 s (20 atoms, 2×2×2 k-mesh) to 35 s (25 atoms, 8 k-points) on 4 vCPUs (AMD EPYC), summing to 22 min.", "r²SCAN DFPT permittivity and Born charges with their ground state (5 atoms, 243 k-points, 1,176-point k-mesh for the field's response in a reduced basis, 3,200-point k-mesh for the sum of the electric susceptibility): 3.1 min on 16 vCPUs (AMD EPYC).", "phono3py and FourPhonon, phonon Boltzmann transport with three-phonon scattering and randomly sampled four-phonon processes, after a fit of force constants to given forces (5 atoms, 2,527 three-phonon q-points): 3.4 min on 16 vCPUs (AMD EPYC).", "Together these used 7.4 vCPU-hours."]}}